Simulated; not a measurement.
{"formula": "KBaYSi2O7", "space_group": "P2_1/c", "property": "point defect", "of": {"defect": "O vacancy", "site": ["O", "4e", 0.1777, 0.7029, 0.7638]}, "method": {"name": "DD-RSH-CAM supercell at one k-point, with the atoms held where r²SCAN left them after a search in PBEsol, and corrected for its size", "program": "VASP 6.6.1, with our DFT code for the band gap and the permittivities, and pydefect 0.10.1 for the correction", "known_error": "Seven anion vacancies' levels were 0.2 eV from measured ones on average."}, "notes": ["Only the nearest neighbours are listed, so longer bonds may be left out.", "In our tests on nine oxides of Zn, Cd or main-group metals, DD-RSH-CAM's gap was always wider than the measured one, by 0.7 eV on average. So this gap may be too wide, and levels may lie nearer one edge or both than is given.", "The remaining notes are on the crystal's structure and ground state.", "The gap in r²SCAN is typically 20 to 30% too narrow, by our tests."], "caution": "Some of these results are doubtful; see the notes after them.", "structure": {"cell": {"a": 9.78, "b": 5.729, "c": 14.237, "beta": 117.01}, "sites": [["K", "4e", 0.0041, 0.2347, 0.1351], ["Ba", "4e", 0.4648, 0.2309, 0.328], ["Y", "4e", 0.2612, 0.2406, 0.5218], ["Si", "4e", 0.171, 0.7447, 0.1464], ["Si", "4e", 0.3265, 0.7287, 0.3786], ["O", "4e", 0.0088, 0.2404, 0.4361], ["O", "4e", 0.1777, 0.7029, 0.7638], ["O", "4e", 0.2577, 0.0013, 0.6513], ["O", "4e", 0.2639, 0.5395, 0.6271], ["O", "4e", 0.2998, 0.0347, 0.9083], ["O", "4e", 0.3239, 0.5807, 0.9612], ["O", "4e", 0.4798, 0.7431, 0.3613]], "relaxed_in": "r²SCAN", "starting_structure": "a measured one from the Crystallography Open Database"}, "values": {"host_band_gap_eV": 8.64, "stable_charges": [2, 0], "further_charges_may_be_stable": true, "transition_levels": [{"charges": "+2/0", "above_valence_band_eV": 4.4, "below_conduction_band_eV": 4.24}]}, "ground_state": {"method": "r²SCAN", "program": "our DFT code", "energy_above_hull_meV_per_atom": 0, "magnetic_order": "none"}, "notes_on_the_results": {"notes": ["Charges from +2 to 0 were calculated, in a supercell of 96 atoms whose images lie 11.3 Å apart. There, at one mean-value k-point, away from Γ, VASP relaxed ten defect structures with PBEsol, and then, with r²SCAN, the best at each charge that the defect held. A relaxation stops, often at its first step in the second functional, once it is predicted to gain under 4 meV more in the first or 8 meV in the second, and that gain is counted. One that runs out of steps may have up to 50 meV left. The size correction (after Kumagai and Oba) uses a static permittivity of 9.0 to 11.9 by axis. Of three sites it is on the one that is lowest at a charge of +2, by 0.49 and 0.72 eV in PBEsol. Its other charges were started only there, and on another site its levels may differ. Of the seven sites that O has, only three were calculated.", "VASP then ran DD-RSH-CAM on three of the defect's structures and on the perfect cell, with the atoms held. Those are the states that were stable in r²SCAN or might become so, and the hybrid hasn't tested any other charge. The valence-band top is the perfect cell's highest level, moved by r²SCAN's step from its k-point to the true top, and the gap of 8.6 eV is DD-RSH-CAM's by our DFT code. DD-RSH-CAM's share of exact exchange falls from 100% at short range to 34% at long range, which is the inverse of the crystal's electronic permittivity, and is half way between at 0.3 Å.", "As the Fermi level rises through the gap, the defect's charge goes from +2 to 0. (+2/0) lies 4.40 eV above the valence-band top and 4.24 eV below the conduction-band bottom. It takes more than one electron at once (negative U), and there the charge +1 lies 0.54 eV higher. No negative state was found to be stable in the gap.", "Counting from the valence-band top, the study from r²SCAN's energies, in HSE06's gap of 6.5 eV, has (+2/0) at 2.78 eV. That puts (+2/0) 3.71 eV below HSE06's conduction-band bottom.", "At a charge of +2, one O atom nearby moves 1.0 Å towards the site, and then has 2 Si at 1.72 to 1.80 Å and 1 Y at 2.44 Å, while one other O atom moves 0.8 Å towards the site. At a charge of 0, its 2 nearest Si (at first 1.67 Å away) move about 0.25 Å inwards.", "No run was made at a negative charge, since the search stops where PBEsol shows no level of the defect's own for more electrons, so such a state isn't ruled out."]}, "run_times": {"this_property": ["Our DFT code, r²SCAN DFPT permittivity and Born charges with their ground state (48 atoms, 18 k-points, further k-points of its own for the field's response): 82 s on 16 vCPUs (Intel Xeon).", "Our DFT code, RPA@r²SCAN dielectric matrix at one q-point with its ground state (48 atoms, 2 k-points, 2,964 empty bands, 100 eV screening cutoff): 8.4 min on 16 vCPUs (Intel Xeon).", "Our DFT code, DD-RSH-CAM single point (48 atoms, 8 k-points): 3.3 min on 32 vCPUs (Intel Xeon).", "Our DFT code, r²SCAN single point (48 atoms, 18 k-points): 10 s on 16 vCPUs (AMD EPYC).", "Our DFT code, HSE06 single point (48 atoms, 8 k-points): 2.5 min on 32 vCPUs (AMD EPYC).", "Our DFT code, r²SCAN single point with band energies (48 atoms, 30 k-points, bands at 4 k-points): 16 s on 16 vCPUs (AMD EPYC).", "Our DFT code, r²SCAN DFPT Γ-point phonons, permittivity and Born charges with their ground state (48 atoms, 18 k-points, further k-points of its own for the field's response): 2.6 min on 16 vCPUs (AMD EPYC).", "pydefect, finite-size charge corrections, 10 runs: 2 to 4 s each on 4 vCPUs, summing to 24 s.", "Its runs, timed or not, include those on the perfect crystal, and the semilocal search for the defect's structures."]}}